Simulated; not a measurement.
{"formula": "Bi2O3", "space_group": "Pccn", "property": "band gap under pressure", "method": {"name": "r²SCAN, from cells of slightly less and more volume with the shape and atoms relaxed, at 0 K", "program": "dft", "known_error": "In our tests of r²SCAN on nine mostly stiff crystals without moments, the gap's dE/d ln V was on average 1.0 eV from the measured one and its dE/dP 7 meV per GPa, though a soft crystal's error per GPa can be many times that."}, "notes": ["The slopes leave out spin–orbit coupling, which can change them."], "structure": {"cell": {"a": 5.118, "b": 12.688, "c": 5.601}, "sites": [["Bi", "8e", 0.0418, 0.1261, 0.1823], ["O", "4c", 0.25, 0.25, 0.4902], ["O", "8e", 0.1255, 0.0575, 0.8342]], "relaxed_in": "r²SCAN", "starting_structure": "a measured one from the Crystallography Open Database"}, "values": {"gap_slope_with_pressure_meV_per_GPa": 63.7, "gap_slope_with_log_volume_eV": -1.41, "least_direct_gap_slope_with_log_volume_eV": -1.41, "hydrostatic_bulk_modulus_GPa": 22.1}, "measured": ["Measured on Bi2O3 (alpha, monoclinic, P21/c): bulk modulus 85.4 GPa (powder, 300 K, high-pressure synchrotron XRD)."], "ground_state": {"method": "r²SCAN", "program": "dft", "energy_above_hull_meV_per_atom": 0, "band_gap_eV": 2.7, "band_gap_with_spin_orbit_eV": 2.61, "magnetic_order": "none"}, "notes_on_the_results": {"notes": ["With 2% less and more volume (steps of 0.02 in ln V), and the shape and atoms relaxed, the pressure changes by +0.50 and −0.39 GPa, which is a bulk modulus of 22.1 GPa. Each 1% of volume changes a by 0.79%, b by 0.06% and c by 0.15%.", "The r²SCAN gap changes by +29 meV when squeezed and by −28 meV when stretched, so dE/d ln V is −1.41 eV and dE/dP is 63.7 meV per GPa.", "The gap stays direct, so the least direct gap has nearly the same slope.", "The remaining notes are on the crystal's structure and ground state.", "Without spin–orbit coupling, a wide gap in r²SCAN of an oxide of Bi is typically within about 10% of the measured edge of absorption."]}, "run_times": {"this_property": ["r²SCAN relaxation in a fixed cell, 6 runs (20 atoms, 100 k-points): from 12 s (2 steps) to 65 s (7 steps) on 16 vCPUs (AMD EPYC), summing to 3.2 min.", "r²SCAN single point with band energies, 3 runs (20 atoms, 24 k-points): from 6 s (bands at 33 k-points) to 26 s (bands at 36 k-points) on 16 vCPUs, summing to 44 s.", "Together these used 63 vCPU-minutes."]}}